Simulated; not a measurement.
{"series": "Capture at the (+3/+2) level of Ti_Hf in monoclinic HfO₂, alone and with a neighbouring defect", "what_changes": "the neighbour", "about": "These values are gathered from the members' own records, and the series may have further members that aren't given here. A pair of members is compared in the methods that have both. The methods disagree on it if two put it in opposite orders, each by more than any stated margin, and it's otherwise too close to tell if one is within that margin. Signs are counted likewise. A percentage is null where the mean size is within the margin. Agreement between methods doesn't show that they're right.", "quantities": [{"quantity": "the level above the valence band, in eV", "methods_and_checks": ["DFT, in supercells of 120 to 224 sites, with the screened hybrid HSE06, r²SCAN with 1/ε∞ of exact exchange (DD-r²SCAN), the middle-range hybrid HISS and plain r²SCAN. Each has its own band edges and its own curves, along the line between the two charges' minima. A small v is a vacancy. HSE06's levels passed their lab check, missing 55 measured ones, mostly in Si, Ge and GaN, by 0.13 eV on average (10% of the gap), while HISS's and r²SCAN's failed it. HSE06's differences within a host missed by 0.14 eV, nearly their own mean size, its only three in oxides were about 0.4 eV too shallow, and no gate oxide or silicon nitride was checked."], "members": [{"member": "C_O–Ti_Hf", "note": "It lies on site 2 of O's 2 kinds (3 Hf at a mean 2.08 Å in the crystal). +3 is never the stable charge. Its own record has further notes. In C_O–Ti_Hf(+3), C has left its site. In C_O–Ti_Hf(+2), C has left its site.", "HSE06": 2.17, "DD-r²SCAN": 2.63, "HISS": 2.7, "r²SCAN": 1.45}, {"member": "N_O–Ti_Hf", "note": "It lies on site 2 of O's 2 kinds (3 Hf at a mean 2.08 Å in the crystal). Its own record has further notes. In N_O–Ti_Hf(+3), N has left its site.", "HSE06": 1.73, "DD-r²SCAN": 1.93, "HISS": 2.18, "r²SCAN": 0.74}, {"member": "S_O–Ti_Hf", "note": "It lies on site 2 of O's 2 kinds (3 Hf at a mean 2.08 Å in the crystal). +3 is never the stable charge. Its own record has further notes. In S_O–Ti_Hf(+3), S has left its site. In S_O–Ti_Hf(+2), S has left its site.", "HSE06": 1.0, "DD-r²SCAN": 1.41, "HISS": 1.44, "r²SCAN": 0.36}], "agreement": {"margin": 0.03, "all methods": {"on_each_member's_sign": {"agree": 3, "disagree": 0}, "on_each_pair's_order": {"agree": 3, "disagree": 0}}, "DD-r²SCAN against HSE06": {"on_each_member's_sign": {"agree": 3, "disagree": 0}, "on_each_pair's_order": {"agree": 3, "disagree": 0}, "mean_difference": 0.357, "mean_absolute_difference_as_percent_of_the_mean_size": 21.8, "mean_absolute_difference_in_changes_between_members_as_percent_of_their_mean_size": 22.2}, "HISS against HSE06": {"on_each_member's_sign": {"agree": 3, "disagree": 0}, "on_each_pair's_order": {"agree": 3, "disagree": 0}, "mean_difference": 0.473, "mean_absolute_difference_as_percent_of_the_mean_size": 29.0, "mean_absolute_difference_in_changes_between_members_as_percent_of_their_mean_size": 7.7}, "r²SCAN against HSE06": {"on_each_member's_sign": {"agree": 3, "disagree": 0}, "on_each_pair's_order": {"agree": 3, "disagree": 0}, "mean_difference": -0.783, "mean_absolute_difference_as_percent_of_the_mean_size": 48.0, "mean_absolute_difference_in_changes_between_members_as_percent_of_their_mean_size": 29.9}}}, {"quantity": "the mean of the two charges' relaxation energies, in eV", "methods_and_checks": ["DFT, in supercells of 120 to 224 sites, with the screened hybrid HSE06, r²SCAN with 1/ε∞ of exact exchange (DD-r²SCAN), the middle-range hybrid HISS and plain r²SCAN. Each has its own band edges and its own curves, along the line between the two charges' minima. A small v is a vacancy. These missed their lab check: 20 in HSE06, mostly in GaN, were too large by 0.17 eV on average (53% of their mean), as an offset and not a factor, though changes within a host were good to 28%."], "members": [{"member": "C_O–Ti_Hf", "note": "It lies on site 2 of O's 2 kinds (3 Hf at a mean 2.08 Å in the crystal). +3 is never the stable charge. Its own record has further notes. In C_O–Ti_Hf(+3), C has left its site. In C_O–Ti_Hf(+2), C has left its site.", "HSE06": 1.2, "DD-r²SCAN": 1.24, "HISS": 1.39, "r²SCAN": 1.1}, {"member": "N_O–Ti_Hf", "note": "It lies on site 2 of O's 2 kinds (3 Hf at a mean 2.08 Å in the crystal). Its own record has further notes. In N_O–Ti_Hf(+3), N has left its site.", "HSE06": 2.5, "DD-r²SCAN": 2.6, "HISS": 2.59, "r²SCAN": 2.34}, {"member": "S_O–Ti_Hf", "note": "It lies on site 2 of O's 2 kinds (3 Hf at a mean 2.08 Å in the crystal). +3 is never the stable charge. Its own record has further notes. In S_O–Ti_Hf(+3), S has left its site. In S_O–Ti_Hf(+2), S has left its site. r²SCAN's rests on an extended curve.", "HSE06": 1.06, "DD-r²SCAN": 1.1, "HISS": 1.18, "r²SCAN": 0.93}], "agreement": {"margin": 0.03, "all methods": {"on_each_member's_sign": {"agree": 3, "disagree": 0}, "on_each_pair's_order": {"agree": 3, "disagree": 0}}, "DD-r²SCAN against HSE06": {"on_each_member's_sign": {"agree": 3, "disagree": 0}, "on_each_pair's_order": {"agree": 3, "disagree": 0}, "mean_difference": 0.06, "mean_absolute_difference_as_percent_of_the_mean_size": 3.8, "mean_absolute_difference_in_changes_between_members_as_percent_of_their_mean_size": 4.2}, "HISS against HSE06": {"on_each_member's_sign": {"agree": 3, "disagree": 0}, "on_each_pair's_order": {"agree": 3, "disagree": 0}, "mean_difference": 0.133, "mean_absolute_difference_as_percent_of_the_mean_size": 8.4, "mean_absolute_difference_in_changes_between_members_as_percent_of_their_mean_size": 6.9}, "r²SCAN against HSE06": {"on_each_member's_sign": {"agree": 3, "disagree": 0}, "on_each_pair's_order": {"agree": 3, "disagree": 0}, "mean_difference": -0.13, "mean_absolute_difference_as_percent_of_the_mean_size": 8.2, "mean_absolute_difference_in_changes_between_members_as_percent_of_their_mean_size": 4.2}}}, {"quantity": "the classical barrier to capturing an electron, in eV, where the level is in the gap and the curves give one under 2.5", "methods_and_checks": ["DFT, in supercells of 120 to 224 sites, with the screened hybrid HSE06, r²SCAN with 1/ε∞ of exact exchange (DD-r²SCAN), the middle-range hybrid HISS and plain r²SCAN. Each has its own band edges and its own curves, along the line between the two charges' minima. A small v is a vacancy. These missed their lab check: half of 16 in HSE06 were 0.12 to 2.3 eV where the measured activation energy is under 0.09, so a high one doesn't show that the real capture is slow."], "members": [{"member": "C_O–Ti_Hf", "note": "It lies on site 2 of O's 2 kinds (3 Hf at a mean 2.08 Å in the crystal). +3 is never the stable charge. Its own record has further notes. In C_O–Ti_Hf(+3), C has left its site. In C_O–Ti_Hf(+2), C has left its site."}, {"member": "N_O–Ti_Hf", "note": "It lies on site 2 of O's 2 kinds (3 Hf at a mean 2.08 Å in the crystal). Its own record has further notes. In N_O–Ti_Hf(+3), N has left its site. HSE06's, HISS's and r²SCAN's rest on an extended curve.", "HSE06": 0.04, "HISS": 0.05, "r²SCAN": 0.02}, {"member": "S_O–Ti_Hf", "note": "It lies on site 2 of O's 2 kinds (3 Hf at a mean 2.08 Å in the crystal). +3 is never the stable charge. Its own record has further notes. In S_O–Ti_Hf(+3), S has left its site. In S_O–Ti_Hf(+2), S has left its site. HSE06's is over 2.5."}]}, {"quantity": "the classical barrier to capturing a hole, in eV, where the level is in the gap and the curves give one under 2.5", "methods_and_checks": ["DFT, in supercells of 120 to 224 sites, with the screened hybrid HSE06, r²SCAN with 1/ε∞ of exact exchange (DD-r²SCAN), the middle-range hybrid HISS and plain r²SCAN. Each has its own band edges and its own curves, along the line between the two charges' minima. A small v is a vacancy. These missed their lab check: half of 16 in HSE06 were 0.12 to 2.3 eV where the measured activation energy is under 0.09, so a high one doesn't show that the real capture is slow."], "members": [{"member": "C_O–Ti_Hf", "note": "It lies on site 2 of O's 2 kinds (3 Hf at a mean 2.08 Å in the crystal). +3 is never the stable charge. Its own record has further notes. In C_O–Ti_Hf(+3), C has left its site. In C_O–Ti_Hf(+2), C has left its site.", "r²SCAN": 0.03}, {"member": "N_O–Ti_Hf", "note": "It lies on site 2 of O's 2 kinds (3 Hf at a mean 2.08 Å in the crystal). Its own record has further notes. In N_O–Ti_Hf(+3), N has left its site.", "DD-r²SCAN": 0.08, "HISS": 0.09}, {"member": "S_O–Ti_Hf", "note": "It lies on site 2 of O's 2 kinds (3 Hf at a mean 2.08 Å in the crystal). +3 is never the stable charge. Its own record has further notes. In S_O–Ti_Hf(+3), S has left its site. In S_O–Ti_Hf(+2), S has left its site.", "HSE06": 0.0, "DD-r²SCAN": 0.04, "HISS": 0.03, "r²SCAN": 0.08}]}]}